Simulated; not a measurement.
{"formula": "TeSeO4", "space_group": "Pmmn", "property": "lattice thermal conductivity", "of": {"temperature_K": 300}, "method": {"name": "harmonic phonons by finite displacements in r²SCAN+rVV10", "program": "Our DFT code for the forces and phonopy 4.13 for the interpolation, with our own scripts for the force constants and sums", "known_error": "In our tests of r²SCAN, 11 of 136 crystals with a measured structure had an imaginary mode, and in 7 crystals whose lowest mode was at 20i to 73i cm⁻¹, VASP's lay within 9 cm⁻¹ of it."}, "notes": ["The values leave out spin–orbit coupling.", "The remaining notes are on the crystal's structure and ground state.", "The gap in r²SCAN+rVV10 is typically 20 to 30% too narrow, by our tests."], "caution": "Some of these results are doubtful; see the notes after them.", "structure": {"origin_choice": 2, "cell": {"a": 6.686, "b": 6.771, "c": 4.1}, "sites": [["Te", "2a", 0.25, 0.25, 0.2202], ["Se", "2b", 0.25, 0.75, 0.469], ["O", "4e", 0.25, 0.5642, 0.1889], ["O", "4f", 0.0524, 0.25, 0.5445]], "relaxed_in": "r²SCAN+rVV10", "starting_structure": "a calculated one from the Alexandria database"}, "values": {"conductivity_W_per_m_K": null}, "ground_state": {"method": "r²SCAN+rVV10", "program": "our DFT code", "energy_above_hull_meV_per_atom": 94, "magnetic_order": "none"}, "notes_on_the_results": {"notes": ["No conductivity was calculated, since the Boltzmann equation needs every phonon to be real.", "There are imaginary modes at 4 of the 8 wavevectors that were calculated. The lowest calculated mode is 90i cm⁻¹ at Γ. It has 58% of its kinetic energy on Se and 35% on O, and moves the atoms mostly along a. O moves furthest. So the crystal would distort at 0 K, unless zero-point motion prevents it. Heat can make such a structure stable, which harmonic phonons can't show.", "The remaining notes are on the crystal's structure and ground state.", "The crystal lies 94 meV per atom above another structure of this formula, one from the Materials Project in space group Cc, whose strongest bonds, judged by their lengths, form a three-dimensional network."]}, "run_times": {"this_property": ["Our DFT code, r²SCAN+rVV10 single point (12 atoms, 96 k-points): 14 s on 4 vCPUs (AMD EPYC).", "Our DFT code, r²SCAN+rVV10 single point, 52 runs: from 8 s (12 atoms, 96 k-points) to 17 s (24 atoms, 48 k-points) on 16 vCPUs (AMD EPYC), summing to 11 min.", "Our DFT code, r²SCAN DFPT permittivity and Born charges with their ground state (12 atoms, 54 k-points, 250-point k-mesh for the density and further k-points of its own for the field's response): 25 s on 16 vCPUs (AMD EPYC).", "phonopy, phonon spectrum and thermal properties from given force constants (12 atoms): 2 s on 4 vCPUs (AMD EPYC).", "phonopy, phonon density of states from given force constants (12 atoms): 2 s on 4 vCPUs (AMD EPYC).", "Together these used 3.0 vCPU-hours."]}}